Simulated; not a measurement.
{"series": "Core levels after adsorption of EtSH on Ru(0001)", "what_changes": "how the surface is ended", "about": "These values are gathered from the members' own records, and the series may have further members that aren't given here. A pair of members is compared in the methods that have both. The methods disagree on it if two put it in opposite orders, each by more than any stated margin, and it's otherwise too close to tell if one is within that margin. Signs are counted likewise. A percentage is null where the mean size is within the margin. Agreement between methods doesn't show that they're right.", "quantities": [{"quantity": "S 2p3/2 binding energy from the Fermi level, in eV", "methods_and_checks": ["Plane-wave PAW DFT in VASP 6.6.1, as the difference of total energies with and without a core hole, corrected on a surface for the hole's periodic images. Each functional takes the same structure, which r²SCAN+rVV10 in our DFT code relaxed, mostly from a learned potential's proposal. Each element's binding energies are tied to one measured line, so the functionals' agreement on their size shows little, and it's their changes between members that test them. The runs have a frozen core, and on our test molecules r²SCAN's 2p shifts of Al, Si, P and S were on average 6 to 7% larger than all-electron PySCF's, by up to 0.6 eV, and some metals' were off by as large a share or more. A small shift whose initial- and final-state parts nearly cancel can be off by a larger one. A member with unlike atoms of an element gives the sort that its note names. Unless the quantity names an element, that atom can be of another element from one member to the next, as the one that binds comes first. Outside metals each face has its own zero, its vacuum level, so a change of binding energy between faces includes that of their potentials, and spectra wouldn't show it as it stands. Members can differ in their site and coverage, and their own records have the known errors."], "members": [{"member": "bare Ru(0001)", "note": "2p3/2 of S in EtSH, bonded to H and C, and to 2 Ru of the surface; its sort is unchecked against measurements", "r²SCAN": 164.06, "RPBE": 164.03, "PBEsol": 164.03}, {"member": "Ru(0001), with a quarter layer of O in hcp hollows (2×2)", "note": "2p3/2 of S in EtSH, bonded to H and C, and to Ru of the surface; its sort is unchecked against measurements", "r²SCAN": 163.28, "RPBE": 163.3, "PBEsol": 163.27}], "agreement": {"margin": 0.1, "all methods": {"on_each_member's_sign": {"agree": 2, "disagree": 0}, "on_each_pair's_order": {"agree": 1, "disagree": 0}}, "RPBE against r²SCAN": {"on_each_member's_sign": {"agree": 2, "disagree": 0}, "on_each_pair's_order": {"agree": 1, "disagree": 0}, "mean_difference": -0.005, "mean_absolute_difference_as_percent_of_the_mean_size": 0.0, "mean_absolute_difference_in_changes_between_members_as_percent_of_their_mean_size": 6.4}, "PBEsol against r²SCAN": {"on_each_member's_sign": {"agree": 2, "disagree": 0}, "on_each_pair's_order": {"agree": 1, "disagree": 0}, "mean_difference": -0.02, "mean_absolute_difference_as_percent_of_the_mean_size": 0.0, "mean_absolute_difference_in_changes_between_members_as_percent_of_their_mean_size": 2.6}}}, {"quantity": "shift from free EtSH's S bonded to H and C, in eV", "methods_and_checks": ["Plane-wave PAW DFT in VASP 6.6.1, as the difference of total energies with and without a core hole, corrected on a surface for the hole's periodic images. Each functional takes the same structure, which r²SCAN+rVV10 in our DFT code relaxed, mostly from a learned potential's proposal. Each element's binding energies are tied to one measured line, so the functionals' agreement on their size shows little, and it's their changes between members that test them. The runs have a frozen core, and on our test molecules r²SCAN's 2p shifts of Al, Si, P and S were on average 6 to 7% larger than all-electron PySCF's, by up to 0.6 eV, and some metals' were off by as large a share or more. A small shift whose initial- and final-state parts nearly cancel can be off by a larger one. A member with unlike atoms of an element gives the sort that its note names. Unless the quantity names an element, that atom can be of another element from one member to the next, as the one that binds comes first. Outside metals each face has its own zero, its vacuum level, so a change of binding energy between faces includes that of their potentials, and spectra wouldn't show it as it stands. Members can differ in their site and coverage, and their own records have the known errors."], "members": [{"member": "bare Ru(0001)", "note": "2p3/2 of S in EtSH, bonded to H and C, and to 2 Ru of the surface; counted from free EtSH's S bonded to H and C; its sort is unchecked against measurements", "r²SCAN": -0.06, "RPBE": -0.26, "PBEsol": -0.02}, {"member": "Ru(0001), with a quarter layer of O in hcp hollows (2×2)", "note": "2p3/2 of S in EtSH, bonded to H and C, and to Ru of the surface; counted from free EtSH's S bonded to H and C; its sort is unchecked against measurements", "r²SCAN": -0.69, "RPBE": -0.84, "PBEsol": -0.64}], "agreement": {"margin": 0.1, "all methods": {"on_each_member's_sign": {"agree": 1, "disagree": 0, "too_close_to_tell": 1}, "on_each_pair's_order": {"agree": 1, "disagree": 0}}, "RPBE against r²SCAN": {"on_each_member's_sign": {"agree": 1, "disagree": 0, "too_close_to_tell": 1}, "on_each_pair's_order": {"agree": 1, "disagree": 0}, "mean_difference": -0.175, "mean_absolute_difference_as_percent_of_the_mean_size": 46.7, "mean_absolute_difference_in_changes_between_members_as_percent_of_their_mean_size": 7.9}, "PBEsol against r²SCAN": {"on_each_member's_sign": {"agree": 1, "disagree": 0, "too_close_to_tell": 1}, "on_each_pair's_order": {"agree": 1, "disagree": 0}, "mean_difference": 0.045, "mean_absolute_difference_as_percent_of_the_mean_size": 12.0, "mean_absolute_difference_in_changes_between_members_as_percent_of_their_mean_size": 1.6}}}, {"quantity": "C 1s binding energy from the Fermi level, in eV", "methods_and_checks": ["Plane-wave PAW DFT in VASP 6.6.1, as the difference of total energies with and without a core hole, corrected on a surface for the hole's periodic images. Each functional takes the same structure, which r²SCAN+rVV10 in our DFT code relaxed, mostly from a learned potential's proposal. Each element's binding energies are tied to one measured line, so the functionals' agreement on their size shows little, and it's their changes between members that test them. The runs have a frozen core, and on our test molecules r²SCAN's 2p shifts of Al, Si, P and S were on average 6 to 7% larger than all-electron PySCF's, by up to 0.6 eV, and some metals' were off by as large a share or more. A small shift whose initial- and final-state parts nearly cancel can be off by a larger one. A member with unlike atoms of an element gives the sort that its note names. Unless the quantity names an element, that atom can be of another element from one member to the next, as the one that binds comes first. Outside metals each face has its own zero, its vacuum level, so a change of binding energy between faces includes that of their potentials, and spectra wouldn't show it as it stands. Members can differ in their site and coverage, and their own records have the known errors."], "members": [{"member": "bare Ru(0001)", "note": "1s of C in EtSH, bonded to 2 H, C and S; its sort is unchecked against measurements", "r²SCAN": 285.02, "RPBE": 284.99, "PBEsol": 284.98}, {"member": "Ru(0001), with a quarter layer of O in hcp hollows (2×2)", "note": "1s of C in EtSH, bonded to 2 H, C and S; its sort is unchecked against measurements", "r²SCAN": 284.9, "RPBE": 284.91, "PBEsol": 284.88}], "agreement": {"margin": 0.1, "all methods": {"on_each_member's_sign": {"agree": 2, "disagree": 0}, "on_each_pair's_order": {"agree": 0, "disagree": 0, "too_close_to_tell": 1}}, "RPBE against r²SCAN": {"on_each_member's_sign": {"agree": 2, "disagree": 0}, "on_each_pair's_order": {"agree": 0, "disagree": 0, "too_close_to_tell": 1}, "mean_difference": -0.01, "mean_absolute_difference_as_percent_of_the_mean_size": 0.0, "mean_absolute_difference_in_changes_between_members_as_percent_of_their_mean_size": 33.3}, "PBEsol against r²SCAN": {"on_each_member's_sign": {"agree": 2, "disagree": 0}, "on_each_pair's_order": {"agree": 0, "disagree": 0, "too_close_to_tell": 1}, "mean_difference": -0.03, "mean_absolute_difference_as_percent_of_the_mean_size": 0.0, "mean_absolute_difference_in_changes_between_members_as_percent_of_their_mean_size": 16.7}}}, {"quantity": "shift from free EtSH's C bonded to 2 H, C and S, in eV", "methods_and_checks": ["Plane-wave PAW DFT in VASP 6.6.1, as the difference of total energies with and without a core hole, corrected on a surface for the hole's periodic images. Each functional takes the same structure, which r²SCAN+rVV10 in our DFT code relaxed, mostly from a learned potential's proposal. Each element's binding energies are tied to one measured line, so the functionals' agreement on their size shows little, and it's their changes between members that test them. The runs have a frozen core, and on our test molecules r²SCAN's 2p shifts of Al, Si, P and S were on average 6 to 7% larger than all-electron PySCF's, by up to 0.6 eV, and some metals' were off by as large a share or more. A small shift whose initial- and final-state parts nearly cancel can be off by a larger one. A member with unlike atoms of an element gives the sort that its note names. Unless the quantity names an element, that atom can be of another element from one member to the next, as the one that binds comes first. Outside metals each face has its own zero, its vacuum level, so a change of binding energy between faces includes that of their potentials, and spectra wouldn't show it as it stands. Members can differ in their site and coverage, and their own records have the known errors."], "members": [{"member": "bare Ru(0001)", "note": "1s of C in EtSH, bonded to 2 H, C and S; counted from free EtSH's C bonded to 2 H, C and S; its sort is unchecked against measurements", "r²SCAN": -1.47, "RPBE": -1.61, "PBEsol": -1.43}, {"member": "Ru(0001), with a quarter layer of O in hcp hollows (2×2)", "note": "1s of C in EtSH, bonded to 2 H, C and S; counted from free EtSH's C bonded to 2 H, C and S; its sort is unchecked against measurements", "r²SCAN": -1.43, "RPBE": -1.54, "PBEsol": -1.4}], "agreement": {"margin": 0.1, "all methods": {"on_each_member's_sign": {"agree": 2, "disagree": 0}, "on_each_pair's_order": {"agree": 0, "disagree": 0, "too_close_to_tell": 1}}, "RPBE against r²SCAN": {"on_each_member's_sign": {"agree": 2, "disagree": 0}, "on_each_pair's_order": {"agree": 0, "disagree": 0, "too_close_to_tell": 1}, "mean_difference": -0.125, "mean_absolute_difference_as_percent_of_the_mean_size": 8.6, "mean_absolute_difference_in_changes_between_members_as_percent_of_their_mean_size": null}, "PBEsol against r²SCAN": {"on_each_member's_sign": {"agree": 2, "disagree": 0}, "on_each_pair's_order": {"agree": 0, "disagree": 0, "too_close_to_tell": 1}, "mean_difference": 0.035, "mean_absolute_difference_as_percent_of_the_mean_size": 2.4, "mean_absolute_difference_in_changes_between_members_as_percent_of_their_mean_size": null}}}, {"quantity": "shift from free EtSH's C bonded to 3 H and C, in eV", "methods_and_checks": ["Plane-wave PAW DFT in VASP 6.6.1, as the difference of total energies with and without a core hole, corrected on a surface for the hole's periodic images. Each functional takes the same structure, which r²SCAN+rVV10 in our DFT code relaxed, mostly from a learned potential's proposal. Each element's binding energies are tied to one measured line, so the functionals' agreement on their size shows little, and it's their changes between members that test them. The runs have a frozen core, and on our test molecules r²SCAN's 2p shifts of Al, Si, P and S were on average 6 to 7% larger than all-electron PySCF's, by up to 0.6 eV, and some metals' were off by as large a share or more. A small shift whose initial- and final-state parts nearly cancel can be off by a larger one. A member with unlike atoms of an element gives the sort that its note names. Unless the quantity names an element, that atom can be of another element from one member to the next, as the one that binds comes first. Outside metals each face has its own zero, its vacuum level, so a change of binding energy between faces includes that of their potentials, and spectra wouldn't show it as it stands. Members can differ in their site and coverage, and their own records have the known errors."], "members": [{"member": "bare Ru(0001)", "note": "1s of C in EtSH, bonded to 3 H and C; counted from free EtSH's C bonded to 3 H and C; its sort is unchecked against measurements", "r²SCAN": -0.68, "RPBE": -0.81, "PBEsol": -0.68}, {"member": "Ru(0001), with a quarter layer of O in hcp hollows (2×2)", "note": "1s of C in EtSH, bonded to 3 H and C; counted from free EtSH's C bonded to 3 H and C; its sort is unchecked against measurements", "r²SCAN": -0.95, "RPBE": -1.04, "PBEsol": -0.95}], "agreement": {"margin": 0.1, "all methods": {"on_each_member's_sign": {"agree": 2, "disagree": 0}, "on_each_pair's_order": {"agree": 1, "disagree": 0}}, "RPBE against r²SCAN": {"on_each_member's_sign": {"agree": 2, "disagree": 0}, "on_each_pair's_order": {"agree": 1, "disagree": 0}, "mean_difference": -0.11, "mean_absolute_difference_as_percent_of_the_mean_size": 13.5, "mean_absolute_difference_in_changes_between_members_as_percent_of_their_mean_size": 14.8}, "PBEsol against r²SCAN": {"on_each_member's_sign": {"agree": 2, "disagree": 0}, "on_each_pair's_order": {"agree": 1, "disagree": 0}, "mean_difference": 0.0, "mean_absolute_difference_as_percent_of_the_mean_size": 0.0, "mean_absolute_difference_in_changes_between_members_as_percent_of_their_mean_size": 0.0}}}, {"quantity": "shift from the substrate's own line, of a surface atom that the species has changed, in eV", "methods_and_checks": ["Plane-wave PAW DFT in VASP 6.6.1, as the difference of total energies with and without a core hole, corrected on a surface for the hole's periodic images. Each functional takes the same structure, which r²SCAN+rVV10 in our DFT code relaxed, mostly from a learned potential's proposal. Each element's binding energies are tied to one measured line, so the functionals' agreement on their size shows little, and it's their changes between members that test them. The runs have a frozen core, and on our test molecules r²SCAN's 2p shifts of Al, Si, P and S were on average 6 to 7% larger than all-electron PySCF's, by up to 0.6 eV, and some metals' were off by as large a share or more. A small shift whose initial- and final-state parts nearly cancel can be off by a larger one. A member with unlike atoms of an element gives the sort that its note names. Unless the quantity names an element, that atom can be of another element from one member to the next, as the one that binds comes first. Outside metals each face has its own zero, its vacuum level, so a change of binding energy between faces includes that of their potentials, and spectra wouldn't show it as it stands. Members can differ in their site and coverage, and their own records have the known errors."], "members": [{"member": "bare Ru(0001)", "note": "3d5/2 of surface Ru bonded to 9 Ru, and to S of the species; its sort is unchecked against measurements", "r²SCAN": -0.24, "RPBE": -0.23, "PBEsol": -0.22}, {"member": "Ru(0001), with a quarter layer of O in hcp hollows (2×2)", "note": "3d5/2 of surface Ru bonded to 9 Ru, and to S of the species; its sort is unchecked against measurements", "r²SCAN": -0.35, "RPBE": -0.32, "PBEsol": -0.3}], "agreement": {"margin": 0.1, "all methods": {"on_each_member's_sign": {"agree": 2, "disagree": 0}, "on_each_pair's_order": {"agree": 0, "disagree": 0, "too_close_to_tell": 1}}, "RPBE against r²SCAN": {"on_each_member's_sign": {"agree": 2, "disagree": 0}, "on_each_pair's_order": {"agree": 0, "disagree": 0, "too_close_to_tell": 1}, "mean_difference": 0.02, "mean_absolute_difference_as_percent_of_the_mean_size": 6.8, "mean_absolute_difference_in_changes_between_members_as_percent_of_their_mean_size": 18.2}, "PBEsol against r²SCAN": {"on_each_member's_sign": {"agree": 2, "disagree": 0}, "on_each_pair's_order": {"agree": 0, "disagree": 0, "too_close_to_tell": 1}, "mean_difference": 0.035, "mean_absolute_difference_as_percent_of_the_mean_size": 11.9, "mean_absolute_difference_in_changes_between_members_as_percent_of_their_mean_size": 27.3}}}]}